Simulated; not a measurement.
{"formula": "KNaBeBr4", "space_group": "P2_1/m", "property": "Bader charges", "method": {"name": "r²SCAN+rVV10, with Bader's analysis of the density", "program": "our DFT code", "known_error": "In our tests on over 100 crystals, our DFT code's and VASP's mean charges of an element differed by 0.01 e in the median, and by about 0.3 e at most, in perchlorates, where our DFT code's match a calculation with all the electrons."}, "notes": ["A Bader charge is not an oxidation state: in a salt it's usually smaller, and in an alloy it also counts how the atoms share the space.", "Our own script averages the atoms' charges, and gives any maximum of the density on a bond between two like atoms of a non-metal or metalloid to those atoms.", "The remaining notes are on the crystal's structure and ground state.", "The gap of a halide in r²SCAN+rVV10 is typically 25 to 35% too narrow, by our tests."], "structure": {"cell": {"a": 6.712, "b": 7.104, "c": 8.586, "beta": 108.2}, "sites": [["K", "2e", 0.2351, 0.25, 0.4333], ["Na", "2e", 0.2738, 0.25, 0.9474], ["Be", "2e", 0.7139, 0.25, 0.8135], ["Br", "2e", 0.9013, 0.25, 0.6439], ["Br", "2e", 0.9117, 0.25, 0.0673], ["Br", "4f", 0.4958, 0.5052, 0.2346]], "relaxed_in": "r²SCAN+rVV10", "starting_structure": "a calculated one from the Alexandria database"}, "values": {"mean_charges_e": {"K": 0.86, "Na": 0.89, "Be": 1.69, "Br": -0.86}, "mean_basin_volumes_Å3": {"K": 21.8, "Na": 10.1, "Be": 2.1, "Br": 40.1}}, "ground_state": {"method": "r²SCAN+rVV10", "program": "our DFT code", "energy_above_hull_meV_per_atom": 3, "magnetic_order": "none"}, "run_times": {"this_property": ["Our DFT code, r²SCAN+rVV10 single point with Bader charges (14 atoms, 96 k-points): 15 s on 16 vCPUs (Intel Xeon)."]}}